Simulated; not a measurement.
{"formula": "MgZnSi2As4", "space_group": "I-4", "property": "band gap under pressure", "method": {"name": "r²SCAN, from cells of slightly less and more volume with the shape and atoms relaxed, at 0 K", "program": "dft", "known_error": "In our tests of r²SCAN on nine mostly stiff crystals without moments, the gap's dE/d ln V was on average 1.0 eV from the measured one and its dE/dP 7 meV per GPa, though a soft crystal's error per GPa can be many times that."}, "notes": ["The remaining notes are on the crystal's structure and ground state.", "The gap in r²SCAN is typically 20 to 30% too narrow, by our tests."], "caution": "Some of these results are doubtful; see the notes after them.", "values": {"gap_slope_with_pressure_meV_per_GPa": null, "gap_slope_with_log_volume_eV": null, "least_direct_gap_slope_with_log_volume_eV": null, "hydrostatic_bulk_modulus_GPa": 70.9}, "structure": {"cell": {"a": 5.742, "c": 10.893}, "sites": [["Mg", "2a", 0, 0, 0], ["Zn", "2c", 0, 0.5, 0.25], ["Si", "2b", 0, 0, 0.5], ["Si", "2d", 0, 0.5, 0.75], ["As", "8g", 0.2253, 0.2425, 0.6282]], "relaxed_in": "r²SCAN", "starting_structure": "a calculated one from the Open Quantum Materials Database"}, "ground_state": {"method": "r²SCAN", "program": "dft", "energy_above_hull_meV_per_atom": 14, "band_gap_eV": 1.49, "magnetic_order": "none"}, "notes_on_the_results": {"notes": ["With 2% less and more volume (steps of 0.02 in ln V), and the shape and atoms relaxed, the pressure changes by +1.48 and −1.35 GPa, which is a bulk modulus of 70.9 GPa. Each 1% of volume changes a by 0.33% and c by 0.35%.", "The r²SCAN gap changes by −42 meV when squeezed and by +9 meV when stretched. Those make no single slope. The squeezed side alone gives a dE/d ln V of 2.09 eV and the stretched side 0.46, and neither counts as a result.", "The least direct gap changes by −42 meV when squeezed and by +9 meV when stretched. Those make no single slope. The squeezed side alone gives a dE/d ln V of 2.09 eV and the stretched side 0.46, and neither counts as a result."]}, "run_times": {"this_property": ["r²SCAN relaxation in a fixed cell, 5 runs (8 atoms, 200 k-points): from 6 s (1 step) to 10 s (2 steps) on 16 vCPUs (AMD EPYC), summing to 41 s.", "r²SCAN single point with band energies, 3 runs (8 atoms, 4×4×4 k-mesh, bands at 44 k-points): 13 to 16 s each on 4 vCPUs (AMD EPYC), summing to 44 s.", "Together these used 14 vCPU-minutes."]}}